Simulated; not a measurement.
{"formula": "Ni2TiIn", "space_group": "Fm-3m", "property": "relaxed structure and ground state", "method": {"name": "optB86b-vdW", "program": "VASP 6.6.1", "in_general": "The crystal is relaxed with density functional theory in VASP, a plane-wave PAW code, using optB86b-vdW, a nonlocal van der Waals functional, with spin. DFT starts from a learned potential's guess (PET-MAD or PET-OMat) where that lies near the starting structure, and from the starting structure too where the guess goes far. A few collinear magnetic orders are tried wherever a moment survives, and the relaxation keeps the starting symmetry unless such an order lowers it. All this is at 0 K, for perfectly ordered crystals, without zero-point energy, spin–orbit coupling or a Hubbard U. VASP gives the energies, forces and stresses, and our own optimiser moves the atoms and the cell, with the stress corrected for the finite cutoff."}, "structure": {"cell": {"a": 6.077}, "sites": [["Ni", "8c", 0.25, 0.25, 0.25], ["Ti", "4a", 0, 0, 0], ["In", "4b", 0.5, 0.5, 0.5]], "relaxed_in": "optB86b-vdW", "starting_structure": "a calculated one from the Materials Project", "before_relaxation": {"space_group": "Fm-3m", "cell": {"a": 6.126}, "sites": [["Ni", "8c", 0.25, 0.25, 0.25], ["Ti", "4a", 0, 0, 0], ["In", "4b", 0.5, 0.5, 0.5]]}}, "values": {"volume_Å3_per_atom": 14.03, "density_g_per_cm3": 8.29, "formation_energy_eV_per_atom": -0.369, "band_gap_eV": 0.0, "magnetic_order": "none"}, "notes_on_the_results": {"notes": ["Relaxed Ni₂TiIn: space group Fm-3m, 4 atoms in the primitive cell, 14.03 Å³ per atom, 8.29 g/cm³", "Neighbours: Ni has 4 Ti at 2.63 Å, 4 In at 2.63 Å and 6 Ni at 3.04 Å. Ti has 8 Ni at 2.63 Å and 6 In at 3.04 Å. In has 8 Ni at 2.63 Å and 6 Ti at 3.04 Å.", "Formation energy: −0.369 eV per atom, from ferromagnetic fcc Ni (space group Fm-3m), ω-Ti (space group P6/mmm; optB86b-vdW puts this form 11 meV per atom lower than hcp Ti) and tetragonal In (space group I4/mmm).", "Magnetism: no moments. No lower state came from starting with parallel or opposed spins.", "Band gap (optB86b-vdW): none, so it is a metal. The density of states at the Fermi level, averaged over about 0.1 eV, is 0.94 per eV per atom."]}, "run_times": {"this_calculation": ["VASP, optB86b-vdW single point, 13 runs (light settings): from 26 s (4 atoms, 432 k-points) to 3.6 min (8 atoms, 256 k-points, spin-polarised) on 16 vCPUs, summing to 18 min.", "The learned potential PET-OMat, finite-difference Hessian to precondition DFT's relaxation, 2 runs (4 atoms): 8 to 12 s each on 4 vCPUs.", "VASP, optB86b-vdW relaxation, 2 runs (4 atoms): 60 s (7×7×7 k-mesh, 2 steps) and 2.6 min (2,000 k-points, 3 steps) on 16 vCPUs (Intel Xeon).", "VASP, optB86b-vdW single point with band energies (4 atoms, 9×9×9 k-mesh, bands at 72 k-points): 56 s on 16 vCPUs (Intel Xeon).", "Together these used 5.9 vCPU-hours."]}}